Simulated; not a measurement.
{"formula": "RbLiMgO2", "space_group": "C2/m", "property": "electric field gradients and quadrupole couplings", "method": {"name": "r²SCAN", "program": "dft", "known_error": "In our tests on 74 crystals, 83 quadrupole couplings of various elements lay typically 10% from the measured ones, and within 25% four times in five, though small ones can be far off."}, "notes": ["The gradients are for atoms at rest. Vzz is the tensor's principal value of largest size. A coupling is the size of eQVzz/h, for the isotope's tabulated quadrupole moment Q (Stone, IAEA, INDC(NDS)-0833, 2021). A site's number counts its element's sites in the structure's order.", "The remaining notes are on the crystal's structure and ground state.", "The gap in r²SCAN is typically 20 to 30% too narrow, by our tests."], "structure": {"cell": {"a": 10.89, "b": 3.391, "c": 8.485, "beta": 117.55}, "sites": [["Rb", "4i", 0.1648, 1, 0.1322], ["Li", "4i", 0.3339, 1, 0.5468], ["Mg", "4i", 0.0344, 1, 0.6714], ["O", "4i", 0.1524, 1, 0.5497], ["O", "4i", 0.4685, 1, 0.2113]], "relaxed_in": "r²SCAN", "starting_structure": "a calculated one from the Open Quantum Materials Database"}, "values": {"sites": {"Rb": {"Vzz_1e21_V_per_m2": -4.48, "asymmetry": 0.69, "isotope": "87Rb", "quadrupole_coupling_size_MHz": 14.5, "highest_NQR_line_MHz": 7.79}, "Li": {"Vzz_1e21_V_per_m2": 0.172, "asymmetry": 0.64, "isotope": "7Li", "quadrupole_coupling_size_MHz": 0.166, "highest_NQR_line_MHz": 0.088}, "Mg": {"Vzz_1e21_V_per_m2": 1.76, "asymmetry": 0.5, "Vzz_axis": "towards a neighbouring O", "isotope": "25Mg", "quadrupole_coupling_size_MHz": 8.49, "highest_NQR_line_MHz": 2.44}, "O1": {"Vzz_1e21_V_per_m2": -1.59, "asymmetry": 0.8, "isotope": "17O", "quadrupole_coupling_size_MHz": 0.982, "highest_NQR_line_MHz": 0.269}, "O2": {"Vzz_1e21_V_per_m2": -1.21, "asymmetry": 0.05, "isotope": "17O", "quadrupole_coupling_size_MHz": 0.747, "highest_NQR_line_MHz": 0.224}}}, "ground_state": {"method": "r²SCAN", "program": "dft", "energy_above_hull_meV_per_atom": 3, "magnetic_order": "none"}, "notes_on_the_results": {"notes": ["The remaining notes are on the crystal's structure and ground state.", "The crystal's relaxation began in space group P-1 with 10 atoms in the primitive cell, and ended within 0.03 Å of the higher symmetry of space group C2/m."]}, "run_times": {"this_property": ["r²SCAN single point with electric field gradients (10 atoms, 288 k-points): 9 s on 16 vCPUs (Intel Xeon)."]}}